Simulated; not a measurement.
{"formula": "SrMg2S3", "space_group": "P-3m1", "property": "orbital make-up of the electronic states", "method": {"name": "r²SCAN, with Löwdin's projections of the states", "program": "our DFT code", "known_error": "In our tests on 61 crystals, our DFT code and VASP agreed within 0.05 eV on a centre and 1 point on a share nine times in ten, but another choice of orbitals often changes a share by 10 to 60% of itself, and typically moves a centre by 0.1 eV, or by 0.3 for an early metal's d and 0.7 for a metal's p."}, "notes": ["Our DFT code projects the states on free atoms' orbitals, made orthogonal by Löwdin's method, and our own script averages over energy, so counts and shares are approximate.", "A shell's centre is the mean energy of the middle 80% of its filled states, over all its element's atoms, and its marks are the means around their 10% and 90% points. Its count includes its share of the bonds, so a formally empty shell has one too.", "Energies are from the valence-band top, and states are counted down to −17 eV. A shell may have gaps between its marks, so its centre is a mean and needn't be a level. Weight in a distant band can pull a mark far out, and the centre too.", "The shares of the highest filled and the lowest empty state are means over any states that are degenerate with them. Those within 0.3 eV can differ, since a flatter band nearby can outweigh that state.", "The rest of the states lies in shells that aren't named, such as most elements' outer s, or in no orbital, as between the atoms. Most metals' empty p shells aren't projected on, so their neighbours' counts and shares take in part of that weight.", "The empty d shell of Sr is projected on for the shares, and not for the counts.", "The d shell of Sr is wide enough to take in part of the neighbours' states, so its weight in the filled states can be too high.", "The remaining notes are on the crystal's structure and ground state.", "The gap in r²SCAN is typically 20 to 30% too narrow, by our tests."], "structure": {"cell": {"a": 3.875, "c": 9.542}, "sites": [["Sr", "1a", 0, 0, 0], ["Mg", "2d", "1/3", "2/3", 0.3461], ["S", "1b", 0, 0, 0.5], ["S", "2d", "1/3", "2/3", 0.8029]], "relaxed_in": "r²SCAN", "starting_structure": "a calculated one from the Open Quantum Materials Database"}, "values": {"filled_shells": {"S 3p": {"electrons_per_atom": 5.5, "centre_eV": -1.81, "lower_mark_eV": -3.5, "upper_mark_eV": -0.6}}, "shares_within_0.3_eV_of_the_valence_band_top_percent": {"S 3p": 96, "Sr 4d": 2, "the rest": 3}, "shares_within_0.3_eV_of_the_conduction_band_bottom_percent": {"Sr 4d": 80, "S 3p": 7, "the rest": 13}, "shares_of_the_highest_filled_state_percent": {"S 3p": 98, "the rest": 2}, "shares_of_the_lowest_empty_state_percent": {"Sr 4d": 81, "S 3p": 5, "the rest": 14}}, "ground_state": {"method": "r²SCAN", "program": "our DFT code", "energy_above_hull_meV_per_atom": 76, "magnetic_order": "none"}, "run_times": {"this_property": ["Our DFT code, r²SCAN single point with density of states, 2 runs (6 atoms, 192 k-points, 1,734-point k-mesh for the density of states): 15 s each on 4 vCPUs (AMD EPYC).", "Of these, the runs added for the analysis of the shells (methods run: r²SCAN) used 60 vCPU-seconds.", "Of these, the runs added for the analysis of the band edges (methods run: r²SCAN) used 60 vCPU-seconds.", "A calculation may also rest on runs that weren't added for it."]}}